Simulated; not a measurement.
{"formula": "ZnP2S6", "space_group": "C2/c", "property": "electric field gradients and quadrupole couplings", "method": {"name": "r²SCAN", "program": "dft", "known_error": "In our tests on 74 crystals, 83 quadrupole couplings of various elements lay typically 10% from the measured ones, and within 25% four times in five, though small ones can be far off."}, "notes": ["The gradients are for atoms at rest. Vzz is the tensor's principal value of largest size. A coupling is the size of eQVzz/h, for the isotope's tabulated quadrupole moment Q (Stone, IAEA, INDC(NDS)-0833, 2021). A site's number counts its element's sites in the structure's order.", "The remaining notes are on the crystal's structure and ground state.", "The gap in r²SCAN is typically 20 to 30% too narrow, by our tests."], "structure": {"cell": {"a": 12.508, "b": 12.54, "c": 5.671, "beta": 116.63}, "sites": [["Zn", "4e", 0, 0.2132, 0.25], ["P", "8f", 0.219, 0.4152, 0.3005], ["S", "8f", 0.1067, 0.0864, 0.5923], ["S", "8f", 0.1299, 0.2854, 0.1034], ["S", "8f", 0.1515, 0.44, 0.5793]], "relaxed_in": "r²SCAN", "starting_structure": "a calculated one from the Alexandria database"}, "values": {"sites": {"Zn": {"Vzz_1e21_V_per_m2": -2.71, "asymmetry": 0.23, "Vzz_axis": "at 25° to its shortest bond (to S)", "isotope": "67Zn", "quadrupole_coupling_size_MHz": 7.98, "highest_NQR_line_MHz": 2.37}, "P": {"Vzz_1e21_V_per_m2": -3.84, "asymmetry": 0.76}, "S1": {"Vzz_1e21_V_per_m2": 18.9, "asymmetry": 0.44, "isotope": "33S", "quadrupole_coupling_size_MHz": 31.7, "highest_NQR_line_MHz": 16.4}, "S2": {"Vzz_1e21_V_per_m2": 18.9, "asymmetry": 0.57, "isotope": "33S", "quadrupole_coupling_size_MHz": 31.7, "highest_NQR_line_MHz": 16.7}, "S3": {"Vzz_1e21_V_per_m2": -21.1, "asymmetry": 0.69, "isotope": "33S", "quadrupole_coupling_size_MHz": 35.5, "highest_NQR_line_MHz": 19.1}}}, "ground_state": {"method": "r²SCAN", "program": "dft", "energy_above_hull_meV_per_atom": 45, "magnetic_order": "none"}, "run_times": {"this_property": ["r²SCAN single point with electric field gradients (18 atoms, 90 k-points): 8 s on 16 vCPUs (AMD EPYC)."]}}